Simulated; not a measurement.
{"formula": "Mg4ZnO5", "space_group": "C2/m", "property": "point defect", "of": {"defect": "Li on Zn's site"}, "method": {"name": "HSE06 supercell at one k-point, with the atoms held where r²SCAN left them after a search in PBEsol, and corrected for its size", "program": "VASP 6.6.1, with our DFT code for the band gap and the permittivities, and pydefect 0.10.1 for the correction", "known_error": "Only two deep acceptors' levels were checked, which were 0.06 and 0.13 eV deeper than measured; it binds localised holes less deeply than our study in r²SCAN, by up to 2 eV in the widest gaps."}, "notes": ["Charges from +1 to −1 were calculated, in a supercell of 100 atoms whose images lie 9.9 Å apart. There, at one mean-value k-point, away from Γ, VASP relaxed nine defect structures with PBEsol, and then, with r²SCAN, the best at each charge that the defect held. A relaxation stops, often at its first step in the second functional, once it is predicted to gain under 4 meV more in the first or 8 meV in the second, and that gain is counted. One that runs out of steps may have up to 50 meV left. The size correction (after Kumagai and Oba) uses a static permittivity of 11.5 to 12.3 by axis.", "Only the nearest neighbours are listed, so longer bonds may be left out.", "The remaining notes are on the crystal's structure and ground state.", "The gap in r²SCAN is typically 20 to 30% too narrow, by our tests."], "caution": "Some of these results are doubtful; see the notes after them.", "structure": {"cell": {"a": 9.89, "b": 2.984, "c": 7.304, "beta": 119.53}, "sites": [["Mg", "4i", 0.2017, 0, 0.7996], ["Mg", "4i", 0.4016, 0, 0.602], ["Zn", "2a", 0, 0, 0], ["O", "2c", 0, 0, 0.5], ["O", "4i", 0.2013, 0, 0.303], ["O", "4i", 0.3974, 0, 0.1022]], "relaxed_in": "r²SCAN", "starting_structure": "a calculated one from the Alexandria database"}, "values": {"host_band_gap_eV": 5.4, "stable_charges": [0, -1], "further_charges_may_be_stable": true, "transition_levels": [{"charges": "0/-1", "above_valence_band_eV": null, "below_conduction_band_eV": null}]}, "ground_state": {"method": "r²SCAN", "program": "our DFT code", "energy_above_hull_meV_per_atom": 18, "magnetic_order": "none"}, "notes_on_the_results": {"notes": ["VASP then ran HSE06 on two of the defect's structures and on the perfect cell, with the atoms held. Those are the states that were stable in r²SCAN or might become so, and the hybrid hasn't tested any other charge. The valence-band top is the perfect cell's highest level, moved by r²SCAN's step from its k-point to the true top, and the gap of 5.4 eV is HSE06's by our DFT code.", "As the Fermi level rises through the gap, the defect's charge goes from 0 to −1. (0/−1) isn't settled: at a charge of 0, the study in r²SCAN, with self-interaction taken out, traps its hole, and the hybrid binds it less than that study does, and by under 0.6 eV if at all, on a structure from that study. It isn't known whether the defect can turn positive.", "Counting from the valence-band top, the study from r²SCAN's energies, in the same gap, has (0/−1) at 0.78 eV. That study's energy at a charge of 0 isn't plain r²SCAN's, whose self-interaction tends to spread a carrier. The trapped hole's energy is taken from its orbital, as calculated in the same structure without that carrier.", "At a charge of −1, it has 6 O at 2.13 to 2.21 Å, where Zn had 6 O at 2.13 Å.", "With self-interaction taken out, the study in r²SCAN traps a hole 0.78 eV from the valence-band top, at a charge of 0. Methods can differ by half an eV or more on such a carrier, even on one structure.", "These further numbers aren't settled. A state at a charge of 0 isn't counted, since a carrier is bound less than in r²SCAN with its self-interaction taken out. If it is counted, then by HSE06's own states, at 0 and −1, (0/−1) lies 0.11 eV above the valence-band top.", "No starting structure put a second hole into the first one's distortion, so a state with two may lie lower than any here, which would deepen its level or add one.", "HSE06 often makes so wide a gap too narrow, by a few tenths of an eV or, in the widest, by over 2 eV, so levels may lie further from one edge or both than is given, and one just inside the true gap may be missed."]}, "run_times": {"this_property": ["Our DFT code, r²SCAN single point (10 atoms, 108 k-points): 5 s on 4 vCPUs (Intel Xeon 6975P-C).", "Our DFT code, HSE06 single point with band energies (10 atoms, 81 k-points, bands at 4 k-points): 25 s on 16 vCPUs (AMD EPYC).", "Our DFT code, r²SCAN single point with band energies (10 atoms, 225 k-points, bands at 4 k-points): 6 s on 4 vCPUs (AMD EPYC 9R45).", "Our DFT code, r²SCAN DFPT Γ-point phonons, permittivity and Born charges with their ground state (10 atoms, 108 k-points, further k-points of its own for the field's response): 68 s on 4 vCPUs (Intel Xeon Platinum 8488C).", "pydefect, finite-size charge corrections, 13 runs: 2 to 4 s each on 4 vCPUs (AMD EPYC), summing to 37 s.", "Its runs, timed or not, include those on the perfect crystal, and the semilocal search for the defect's structures."]}}